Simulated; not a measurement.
{"material": "Al0.67Sc0.33N with Si on 12.5% of the cation sites and compensating vacancies on 4.17% of the cation sites, stress-free", "series": ["Wurtzites with 6 Si on cation sites and 2 cation vacancies, in a cell of 48 formula units, stress-free: the host changes", "Al0.67Sc0.33N with 6 X on cation sites and 2 cation vacancies, in a cell of 48 formula units, stress-free: the element X changes", "Al0.67Sc0.33N with 3n Si on cation sites and n cation vacancies, in a cell of 48 formula units, stress-free: the number n changes"], "method": "Plane-wave PAW DFT in our DFT code, with static nuclei, in a neutral periodic cell of 48 formula units, Al24Sc16Si6N48. Structures were searched with the learned potential PET-MAD, which also proposed the steps, and relaxed on r²SCAN+rVV10's forces at the k-point (¼, ¼, ¼). Values in r²SCAN, PBEsol and LDA are each relaxed again in that functional, on its own lattice, and HSE06's are single points on the r²SCAN+rVV10 structures. Energies, gaps and charges are taken on four k-points that include Γ, after a search for lower electronic states, which also tries spin in the main method, and in the others if the gap is narrow. A gap is between the last filled and the first empty level there, a defect's included. The smooth cutoff is centred at 570 eV, or 510 eV in HSE06. The cell's size and c/a are free, and it keeps its hexagonal shape. The cations are in one fixed quasi-random arrangement. Coordinations are Hoppe's effective ones, with their weighted bond lengths. The dopants' and vacancies' sites aren't searched again in the reversed state, so it can differ in energy. Uniform reversal is a climbing elastic band on which the columns of atoms along c are held in step. The atoms are otherwise free. A barrier is its top over the starting state. That top wasn't tested for a second unstable direction, so a lower way may lie beside it. The polarisation is half the charge that a reversal moves along c, by Berry phases. Those phases, and the images' and the reversed state's energies, are at (¼, ¼, ¼). The steepest slope is the field along c at which the band's own path would run downhill throughout. Nothing is relaxed in a field, so it only estimates the intrinsic coercive field. Real films switch by nuclei and moving walls, at lower fields. The free path holds no atoms, and its barrier depends on the cell's size. It was searched with PET-MAD, on which its way between the saddles rests. The other methods have only the saddle that is highest in the main one.", "known_errors": ["The checks against measurements give mean differences, for r²SCAN+rVV10 unless another method is named. Our marks were set beforehand. A value's is in brackets, and changes between compositions or stresses have to be within 50% of their size, with 80% going the right way.", "The polarisation, against the remanent one of AlScN, AlBN, AlYN, AlGdN, GaScN and ZnMgO films: 7% off on 15 values (mark 10%); the changes are 37% off; 6 of 6 go the right way. This met our marks.", "The steepest slope of a uniform reversal's energy against its polarisation, in stress-free cells, against alloy films' coercive fields: 4.0 times as large on 9 values (mark 50%). This missed our marks. In clamped AlScN it's 6 times. Films switch by nuclei and moving walls.", "That slope's relative changes, against those of coercive fields: the changes are 39% off; 12 of 14 go the right way. This met our marks.", "Barriers have no measured values. Other dopants weren't checked, nor the effects of vacancies.", "VASP's r²SCAN+rVV10 differs by 1% on 6 barriers (of 228 meV per formula unit on average).", "In undoped crystals, on 24 barriers (of 409 meV per formula unit on average), the differences from the RPA are 3% for r²SCAN+rVV10, 4% for r²SCAN, 8% for PBEsol, 4% for LDA and 2% for HSE06.", "The free path is searched twice, the second time harder, and the lower sound one is kept. ", "Our DFT code warns that the Berry phases' mesh is coarse, but 2×2×4 k-points changed 7 polarisations by 0.2% at most.", "Another quasi-random arrangement of the dopants changed 12 uniform barriers by 4% on average, and 19 meV per formula unit at most."], "starting_state": {"r²SCAN+rVV10": {"a_A": 3.243, "c_A": 4.985, "c_over_a": 1.537, "mean_u": 0.3973, "least_and_most_buckling_of_a_column_A": [0.02, 0.71], "volume_per_cation_site_A3": 22.71, "by_element": {"Al": {"coordination": 3.9, "bond_A": 1.901, "bader_charge_e": 2.49}, "Sc": {"coordination": 4.0, "bond_A": 2.076, "bader_charge_e": 1.88}, "Si": {"coordination": 3.9, "bond_A": 1.769, "bader_charge_e": 3.14}, "N": {"coordination": 3.4, "bond_A": 1.908, "bader_charge_e": -2.27}}}, "gap_eV": {"r²SCAN+rVV10": 2.7, "HSE06": 3.53}}, "uniform_reversal": {"by the layered hexagonal structure": {"motion": "Each buckled layer flattens, and buckles the other way.", "barrier_meV_per_formula_unit": {"r²SCAN+rVV10": 126.5, "r²SCAN": 137.1, "PBEsol": 87.4, "LDA": 79.1, "HSE06": 124.8}, "polarisation_uC_per_cm2": {"r²SCAN+rVV10": 109.9, "r²SCAN": 110.6, "PBEsol": 108.2, "LDA": 108.6}, "steepest_slope_as_a_field_there_and_back_MV_per_cm": {"r²SCAN+rVV10": [17.0, 16.9], "r²SCAN": [18.6, 17.7], "PBEsol": [12.9, 12.7], "LDA": [12.3, 12.3]}, "reversed_state's_energy_meV_per_formula_unit": {"r²SCAN+rVV10": -2.9, "r²SCAN": -2.1, "PBEsol": -3.2, "LDA": -4.0}, "r²SCAN+rVV10": {"anions'_mean_travel_against_the_cations_A": 1.02, "effective_charge_of_an_anion_over_that_travel_e": -3.06, "images": {"charge_switched_uC_per_cm2": [0.0, 5.7, 14.6, 28.3, 48.4, 76.8, 117.5, 143.6, 169.9, 189.3, 202.7, 212.4, 219.8], "energy_meV_per_formula_unit": [0.0, 6.5, 27.1, 58.0, 91.2, 117.0, 126.1, 120.2, 93.2, 56.1, 24.2, 4.0, -2.9], "largest_force_left_eV_per_A": 0.07}}, "top": {"r²SCAN+rVV10": {"a_A": 3.408, "c_A": 4.282, "c_over_a": 1.256, "mean_u": 0.5046, "least_and_most_buckling_of_a_column_A": [-0.04, 0.01], "volume_per_cation_site_A3": 21.54, "by_element": {"Al": {"coordination": 4.5, "bond_A": 1.967, "bader_charge_e": 2.51}, "Sc": {"coordination": 4.7, "bond_A": 2.099, "bader_charge_e": 1.88}, "Si": {"coordination": 3.9, "bond_A": 1.813, "bader_charge_e": 3.11}, "N": {"coordination": 4.1, "bond_A": 1.971, "bader_charge_e": -2.27}}}, "gap_eV": {"r²SCAN+rVV10": 2.15, "HSE06": 2.98}}}}, "lowest_free_path_found": {"search": "PET-MAD relaxed 10 paths, towards 1 reversed state. The one that was kept, by its r²SCAN+rVV10 top, began as the route by the layered hexagonal structure, taken by single columns. It has 18 high summits in PET-MAD, of which r²SCAN+rVV10 refined 1.", "barrier_meV_per_formula_unit": {"r²SCAN+rVV10": 42.3, "r²SCAN": 42.3, "PBEsol": 36.3, "LDA": 34.6, "HSE06": 39.4}, "r²SCAN+rVV10": {"barrier_eV_per_cell": 2.03, "barrier_over_the_lowest_uniform_one": 0.33, "columns_at_the_top": {"under a fifth of the way": 6, "on their way": 5, "over four fifths of the way": 13}}, "top": {"r²SCAN+rVV10": {"a_A": 3.289, "c_A": 4.843, "c_over_a": 1.473, "mean_u": 0.5264, "least_and_most_buckling_of_a_column_A": [-0.59, 0.64], "volume_per_cation_site_A3": 22.68, "by_element": {"Al": {"coordination": 3.9, "bond_A": 1.904, "bader_charge_e": 2.5}, "Sc": {"coordination": 4.1, "bond_A": 2.082, "bader_charge_e": 1.89}, "Si": {"coordination": 3.9, "bond_A": 1.765, "bader_charge_e": 3.15}, "N": {"coordination": 3.4, "bond_A": 1.907, "bader_charge_e": -2.27}}}, "gap_eV": {"r²SCAN+rVV10": 2.77, "HSE06": 3.6}}}, "changes": {"from": "AlN with Sc on 33.3% of the cation sites, stress-free", "the barrier to uniform reversal by the layered hexagonal structure, in meV per formula unit": {"r²SCAN+rVV10": 44.7, "r²SCAN": 45.9, "PBEsol": 34.7, "LDA": 33.1, "HSE06": 44.5, "methods_agree_on_the_sign": "yes"}, "the barrier on the lowest free path found, in meV per formula unit": {"r²SCAN+rVV10": -17.7, "r²SCAN": -15.8, "HSE06": -17.5, "methods_agree_on_the_sign": "yes"}, "the polarisation that reverses by the layered hexagonal structure, in μC/cm²": {"r²SCAN+rVV10": -0.6, "r²SCAN": -0.7, "PBEsol": -0.2, "LDA": 0.0, "methods_agree_on_the_sign": "too close to tell"}}, "r²SCAN+rVV10_structure_at_the_top_by_the_layered_hexagonal_structure": {"cell_A": [[10.224, 0.0, 0.0], [0.0, 11.806, 0.0], [0.0, 0.0, 8.564]], "fractional_positions": {"Al": "0.9970 0.0101 0.9671; 0.1574 0.2433 0.9821; 0.9952 0.1619 0.2202; 0.9975 0.0050 0.4745; 0.9943 0.1728 0.7231; 0.1563 0.9227 0.2236; 0.9920 0.6587 0.6889; 0.1586 0.9198 0.7182; 0.3305 0.1628 0.2218; 0.5027 0.4162 0.2217; 0.5033 0.2521 0.4724; 0.5076 0.7458 0.9648; 0.5101 0.9145 0.2236; 0.5077 0.7499 0.4787; 0.5114 0.9109 0.7206; 0.8342 0.2568 0.9783; 0.6716 0.1662 0.2311; 0.6711 0.9991 0.4742; 0.8338 0.2463 0.4702; 0.6718 0.1705 0.7172; 0.8393 0.9210 0.2233; 0.6673 0.4937 0.4757; 0.6755 0.6631 0.7162; 0.8376 0.9215 0.7183", "Sc": "0.1674 0.4187 0.2103; 0.9935 0.5021 0.9665; 0.1524 0.7578 0.9697; 0.1637 0.7547 0.4726; 0.3360 0.9887 0.9734; 0.5035 0.2514 0.9822; 0.3386 0.9963 0.4719; 0.3248 0.1693 0.7244; 0.4944 0.4216 0.7374; 0.3370 0.6631 0.2088; 0.3259 0.4902 0.4724; 0.3297 0.6607 0.7357; 0.6755 0.0047 0.9713; 0.8496 0.4223 0.2571; 0.8294 0.7532 0.9610; 0.6716 0.6634 0.2277", "Si": "0.1602 0.2462 0.4585; 0.1514 0.4087 0.7205; 0.9945 0.6745 0.2434; 0.8394 0.4162 0.6967; 0.6737 0.4940 0.9747; 0.8301 0.7576 0.4767", "N": "0.9955 0.0037 0.2319; 0.1607 0.2322 0.2309; 0.0038 0.1693 0.4766; 0.1604 0.3891 0.4760; 0.9967 0.0082 0.7166; 0.1491 0.2563 0.7167; 0.9928 0.1683 0.9736; 0.1462 0.3957 0.9608; 0.0052 0.5309 0.2173; 0.1407 0.7564 0.2252; 0.9755 0.6840 0.4687; 0.1552 0.9278 0.4731; 0.9940 0.4900 0.7153; 0.1467 0.7543 0.7186; 0.9876 0.6703 0.9723; 0.1499 0.9315 0.9753; 0.3382 0.9938 0.2248; 0.5008 0.2442 0.2376; 0.3209 0.1761 0.4674; 0.5105 0.4123 0.4765; 0.3359 0.9857 0.7232; 0.5076 0.2444 0.7197; 0.3203 0.1666 0.9818; 0.5309 0.4205 0.9809; 0.3443 0.4917 0.2306; 0.5098 0.7579 0.2275; 0.3448 0.6738 0.4763; 0.5182 0.9105 0.4791; 0.3003 0.4843 0.7192; 0.5197 0.7476 0.7225; 0.3377 0.6969 0.9719; 0.5161 0.9037 0.9716; 0.6728 0.0008 0.2343; 0.8372 0.2422 0.2312; 0.6708 0.1638 0.4765; 0.8179 0.4038 0.4887; 0.6746 0.0041 0.7160; 0.8351 0.2606 0.7240; 0.6805 0.1754 0.9782; 0.8172 0.4160 0.9658; 0.6655 0.4917 0.2336; 0.8467 0.7590 0.2369; 0.6805 0.6702 0.4802; 0.8336 0.9120 0.4763; 0.6918 0.5008 0.7210; 0.8319 0.7547 0.7073; 0.6632 0.6448 0.9667; 0.8483 0.9246 0.9722"}}, "run_times": ["one route's r²SCAN+rVV10 relaxations and elastic bands in our DFT code, with starts and steps from PET-MAD (94 atoms): 1,514 s on 8 vCPUs (Intel Xeon).", "a search for paths with PET-MAD, and its r²SCAN+rVV10 saddles in our DFT code (94 atoms): 2,160 s on 16 vCPUs (AMD EPYC).", "a search for paths with PET-MAD, and its r²SCAN+rVV10 saddles in our DFT code (94 atoms): 6,543 s on 8 vCPUs (AMD EPYC).", "r²SCAN+rVV10 single points in our DFT code, with a search for lower electronic states and Bader charges (94 atoms): 526 s on 8 vCPUs (AMD EPYC).", "the phases, bands and saddle relaxed again in r²SCAN, in our DFT code, with steps from PET-MAD (94 atoms): 1,610 s on 8 vCPUs (Intel Xeon).", "r²SCAN single points in our DFT code, with a search for lower electronic states (94 atoms): 882 s on 8 vCPUs (Intel Xeon).", "the phases, bands and saddle relaxed again in PBEsol, in our DFT code, with steps from PET-MAD (94 atoms): 1,298 s on 8 vCPUs (Intel Xeon).", "PBEsol single points in our DFT code, with a search for lower electronic states (94 atoms): 312 s on 8 vCPUs (Intel Xeon).", "the phases, bands and saddle relaxed again in LDA, in our DFT code, with steps from PET-MAD (94 atoms): 1,614 s on 8 vCPUs (Intel Xeon).", "LDA single points in our DFT code, with a search for lower electronic states (94 atoms): 241 s on 8 vCPUs (Intel Xeon).", "HSE06 single points in our DFT code, with a search for lower electronic states (94 atoms): 675 s on 16 vCPUs (AMD EPYC).", "r²SCAN+rVV10 single points in our DFT code, with a search for lower electronic states and Berry phases (94 atoms): 244 s on 16 vCPUs (AMD EPYC).", "r²SCAN single points in our DFT code, with a search for lower electronic states and Berry phases (94 atoms): 1,254 s on 8 vCPUs (Intel Xeon).", "PBEsol single points in our DFT code, with a search for lower electronic states and Berry phases (94 atoms): 237 s on 8 vCPUs (Intel Xeon).", "LDA single points in our DFT code, with a search for lower electronic states and Berry phases (94 atoms): 222 s on 8 vCPUs (Intel Xeon)."]}